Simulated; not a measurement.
{"material": "amorphous Y₁O₀.₉₁N₀.₃₉ on GaN", "family": "amorphous insulators on GaN and silicon carbide", "design": {"channel": "GaN", "host": "Y", "guest": null, "share": 0.1, "nitrogen": 0.3}, "what": "one cell of amorphous Y₁O₀.₉₁N₀.₃₉", "formula": "Y43N17O39", "method": "Quenched from the melt with the learned potential PET-MAD, which also gave the vibrations, and relaxed with its cell in r²SCAN (our DFT code). The gap with vibrations is from one snapshot, so its difference from the gap at rest is noisy. A gap is at Γ. It passes over one filled level for every 20 anions, and up to as many empty ones that are spread over fewer than ten atoms. The optical permittivity is from r²SCAN in VASP.", "check_against_measurements": {"summary": "Barriers for holes were compared with 18 photoemission values from three groups, mostly of simple oxides on GaN. A change of insulator within one group's values was 0.63 eV off, against 1.03 eV for predicting no change, but among the metal oxides alone it was hardly better than predicting no change. Barriers for electrons failed the same check (1.6 eV off, no better than no change), and oxynitrides, the interface's own dipole and the other properties are unchecked.", "properties": {"barrier for holes": {"bar": "missed, with an error in a change of 0.63 eV, where 0.5 was allowed and predicting no change gives 1.03", "least_change_taken_as_resolved": "0.65 eV"}}, "failed": {"barrier for electrons": "an error in a change of 1.63 eV, against a bar of 0.50 and 1.60 for predicting no change"}}, "known_limit": "Against 12 measured cases on GaN and SiC, ten of this method's conduction edges were within about 0.8 eV, as often high as low. MgO's was about 3 eV too low, and that of an oxide of Al and Ti 1.5 eV too high. So a change in the barrier for electrons between insulators was no better than predicting none.", "caveats": ["By our own rule, a cell is partly crystallised if its cations' strongest Bragg peak is over half a perfect crystal's. Glassy ones have 0.15 to 0.4 of it, and some lie between.", "The hybrid's gaps of these glasses can miss those of real films by about 2 eV either way. Silica's is 9.9 eV against a measured 8.9 (Afanas'ev and Stesmans, 2000), and MgO's barriers on GaN are 2.3 eV for holes and 0.1 for electrons, against a measured 1.2 and 2.8 (Supardan and colleagues, 2019)."], "quench_ps": 13.8, "partly_crystallised": false, "density_g_cm3": 4.832, "optical_permittivity_zz": 4.638, "gap_ev": {"r2scan": 2.18, "hse06": 2.877, "dielectric_dependent_pbe0": 3.352, "dielectric_dependent_pbe0_with_vibrations": 3.213}, "cations": {"Y": {"anions_around": 5.674, "median_bond_angstrom": 2.31}}, "largest_force_left_ev_angstrom": 0.044, "structure_from_learned_potential": {"lattice_angstrom": [[11.745, 0.0, 0.0], [0.0, 11.745, 0.0], [0.0, 0.0, 11.745]], "sites_fractional": [["O", 0.8376, 0.0763, 0.5223], ["Y", 0.8021, 0.7216, 0.7814], ["N", 0.2722, 0.2681, 0.4535], ["O", 0.097, 0.3946, 0.3083], ["Y", 0.2843, 0.8752, 0.6171], ["Y", 0.6817, 0.7239, 0.0486], ["N", 0.5723, 0.7137, 0.3898], ["Y", 0.9689, 0.6967, 0.5285], ["O", 0.4146, 0.9507, 0.7345], ["O", 0.1235, 0.8372, 0.5101], ["Y", 0.9496, 0.7771, 0.1076], ["O", 0.2301, 0.0647, 0.2034], ["Y", 0.0726, 0.8568, 0.8399], ["O", 0.21, 0.742, 0.7967], ["N", 0.5955, 0.4846, 0.6272], ["Y", 0.9341, 0.4836, 0.2492], ["Y", 0.5471, 0.6695, 0.5789], ["Y", 0.8864, 0.9733, 0.3116], ["N", 0.7475, 0.5866, 0.9135], ["Y", 0.2572, 0.6086, 0.6793], ["O", 0.1928, 0.1965, 0.9212], ["O", 0.1605, 0.9939, 0.708], ["Y", 0.846, 0.2122, 0.1365], ["Y", 0.1385, 0.2084, 0.3141], ["N", 0.348, 0.0037, 0.4868], ["O", 0.7701, 0.3533, 0.269], ["O", 0.0865, 0.4577, 0.848], ["O", 0.3238, 0.3761, 0.0047], ["N", 0.8617, 0.8389, 0.4463], ["Y", 0.462, 0.3526, 0.5884], ["Y", 0.1865, 0.6161, 0.9481], ["N", 0.6442, 0.7887, 0.6925], ["Y", 0.191, 0.9224, 0.3502], ["N", 0.5626, 0.5837, 0.1199], ["N", 0.8811, 0.5847, 0.3999], ["N", 0.8289, 0.6131, 0.1441], ["Y", 0.726, 0.215, 0.4051], ["O", 0.0775, 0.5411, 0.1017], ["O", 0.3034, 0.4375, 0.6296], ["Y", 0.4828, 0.8969, 0.3814], ["Y", 0.2584, 0.3563, 0.81], ["Y", 0.9308, 0.5274, 0.9688], ["Y", 0.374, 0.929, 0.1077], ["N", 0.7788, 0.8591, 0.1864], ["O", 0.3161, 0.5283, 0.326], ["N", 0.4413, 0.0895, 0.9713], ["Y", 0.3005, 0.0511, 0.8448], ["O", 0.3758, 0.2121, 0.712], ["Y", 0.7397, 0.908, 0.5722], ["Y", 0.2326, 0.4572, 0.1739], ["O", 0.3684, 0.713, 0.5832], ["O", 0.3386, 0.8205, 0.2669], ["O", 0.8265, 0.3216, 0.5387], ["O", 0.9871, 0.1337, 0.2281], ["O", 0.7359, 0.8534, 0.9107], ["O", 0.9344, 0.8377, 0.6971], ["O", 0.2225, 0.9432, 0.9755], ["Y", 0.6433, 0.996, 0.1438], ["Y", 0.799, 0.1856, 0.6707], ["O", 0.604, 0.9833, 0.4889], ["O", 0.7514, 0.0999, 0.2636], ["O", 0.8611, 0.3332, 0.7872], ["Y", 0.5699, 0.9011, 0.8343], ["O", 0.1045, 0.5561, 0.575], ["O", 0.0986, 0.0743, 0.4508], ["Y", 0.32, 0.2018, 0.0673], ["O", 0.3185, 0.6054, 0.0836], ["Y", 0.7026, 0.4607, 0.1055], ["Y", 0.5044, 0.0755, 0.6109], ["O", 0.3254, 0.5359, 0.84], ["Y", 0.5836, 0.1882, 0.9053], ["O", 0.9325, 0.0912, 0.7556], ["O", 0.533, 0.8553, 0.0329], ["Y", 0.2183, 0.1591, 0.5853], ["Y", 0.4103, 0.1699, 0.3523], ["N", 0.6543, 0.0783, 0.7569], ["Y", 0.7593, 0.7172, 0.3225], ["N", 0.4831, 0.024, 0.2389], ["Y", 0.0016, 0.9802, 0.5856], ["O", 0.1136, 0.2795, 0.6936], ["O", 0.0132, 0.6943, 0.9314], ["O", 0.0453, 0.8916, 0.2277], ["O", 0.8787, 0.38, 0.0652], ["N", 0.5493, 0.2255, 0.4784], ["Y", 0.0152, 0.2344, 0.8545], ["Y", 0.0775, 0.0295, 0.0824], ["Y", 0.7078, 0.457, 0.7872], ["Y", 0.4356, 0.6485, 0.2511], ["O", 0.9507, 0.1456, 0.9962], ["Y", 0.4518, 0.5111, 0.9799], ["Y", 0.7604, 0.4884, 0.5107], ["O", 0.7148, 0.1228, 0.0198], ["N", 0.8528, 0.5691, 0.6612], ["O", 0.3011, 0.2845, 0.2254], ["Y", 0.2137, 0.4462, 0.4537], ["Y", 0.9907, 0.4395, 0.6747], ["O", 0.5948, 0.3787, 0.9342], ["Y", 0.8354, 0.0145, 0.9071], ["N", 0.971, 0.9148, 0.9841]]}, "structure_after_r2scan": {"lattice_angstrom": [[11.675, -0.057, 0.01], [-0.057, 11.905, -0.066], [0.01, -0.066, 11.585]], "sites_fractional": [["O", 0.8367, 0.0772, 0.5155], ["Y", 0.799, 0.7212, 0.7842], ["N", 0.2774, 0.2654, 0.4561], ["O", 0.0961, 0.3911, 0.31], ["Y", 0.2851, 0.8737, 0.6186], ["Y", 0.677, 0.7213, 0.0507], ["N", 0.574, 0.712, 0.3894], ["Y", 0.9691, 0.695, 0.5313], ["O", 0.4153, 0.9528, 0.7346], ["O", 0.1237, 0.8364, 0.5124], ["Y", 0.9438, 0.7855, 0.109], ["O", 0.2343, 0.0652, 0.2082], ["Y", 0.0763, 0.8554, 0.8449], ["O", 0.2102, 0.7394, 0.7962], ["N", 0.5934, 0.4816, 0.6223], ["Y", 0.9361, 0.485, 0.2483], ["Y", 0.5476, 0.6672, 0.5776], ["Y", 0.8849, 0.9787, 0.3181], ["N", 0.7399, 0.5886, 0.9143], ["Y", 0.2582, 0.6092, 0.677], ["O", 0.194, 0.1999, 0.9171], ["O", 0.1623, 0.9919, 0.7093], ["Y", 0.847, 0.2143, 0.1336], ["Y", 0.1389, 0.2077, 0.315], ["N", 0.3466, 0.0033, 0.4846], ["O", 0.7685, 0.3568, 0.2713], ["O", 0.084, 0.4562, 0.8473], ["O", 0.3264, 0.3765, 0.0024], ["N", 0.8639, 0.8404, 0.4529], ["Y", 0.4589, 0.3492, 0.58], ["Y", 0.1847, 0.6124, 0.9499], ["N", 0.643, 0.7866, 0.6946], ["Y", 0.1917, 0.9229, 0.3512], ["N", 0.5601, 0.5819, 0.1219], ["N", 0.8822, 0.586, 0.401], ["N", 0.8304, 0.6142, 0.1426], ["Y", 0.728, 0.2169, 0.4024], ["O", 0.0786, 0.5316, 0.1014], ["O", 0.3049, 0.4389, 0.6293], ["Y", 0.484, 0.892, 0.3818], ["Y", 0.2577, 0.3589, 0.8054], ["Y", 0.9266, 0.5321, 0.9712], ["Y", 0.3745, 0.9319, 0.1079], ["N", 0.7767, 0.8603, 0.1918], ["O", 0.3168, 0.526, 0.3292], ["N", 0.444, 0.0924, 0.9721], ["Y", 0.301, 0.0544, 0.8428], ["O", 0.3761, 0.2129, 0.71], ["Y", 0.7395, 0.9097, 0.5796], ["Y", 0.2342, 0.4538, 0.1744], ["O", 0.3707, 0.7151, 0.583], ["O", 0.3368, 0.8204, 0.2645], ["O", 0.833, 0.3251, 0.5377], ["O", 0.9872, 0.137, 0.2279], ["O", 0.736, 0.8546, 0.9154], ["O", 0.9317, 0.8425, 0.7067], ["O", 0.2219, 0.9484, 0.974], ["Y", 0.6469, 0.994, 0.1411], ["Y", 0.8027, 0.1871, 0.6666], ["O", 0.6012, 0.9748, 0.4951], ["O", 0.7528, 0.1026, 0.2602], ["O", 0.8571, 0.3341, 0.786], ["Y", 0.5699, 0.9003, 0.836], ["O", 0.1039, 0.5547, 0.574], ["O", 0.0969, 0.0723, 0.4506], ["Y", 0.3202, 0.2055, 0.0628], ["O", 0.3173, 0.6013, 0.0849], ["Y", 0.7001, 0.4613, 0.1072], ["Y", 0.505, 0.0763, 0.6107], ["O", 0.3241, 0.5373, 0.8393], ["Y", 0.5875, 0.1885, 0.9039], ["O", 0.9356, 0.0972, 0.7516], ["O", 0.5286, 0.853, 0.0303], ["Y", 0.2167, 0.1563, 0.5851], ["Y", 0.4098, 0.1606, 0.3499], ["N", 0.6588, 0.0759, 0.7535], ["Y", 0.7621, 0.7189, 0.3255], ["N", 0.4885, 0.0181, 0.2409], ["Y", 0.0019, 0.9762, 0.5876], ["O", 0.1119, 0.2814, 0.6892], ["O", 0.0138, 0.6959, 0.9375], ["O", 0.0429, 0.8981, 0.2291], ["O", 0.8758, 0.3809, 0.0619], ["N", 0.5507, 0.2195, 0.476], ["Y", 0.0136, 0.2433, 0.8569], ["Y", 0.0776, 0.0317, 0.084], ["Y", 0.7061, 0.458, 0.785], ["Y", 0.4325, 0.6486, 0.2512], ["O", 0.9531, 0.1462, 0.9945], ["Y", 0.4527, 0.5112, 0.9769], ["Y", 0.7597, 0.4863, 0.5067], ["O", 0.7175, 0.1212, 0.0162], ["N", 0.8511, 0.5678, 0.6634], ["O", 0.3, 0.2837, 0.2244], ["Y", 0.213, 0.442, 0.4555], ["Y", 0.9865, 0.4369, 0.6697], ["O", 0.5953, 0.3765, 0.9366], ["Y", 0.8392, 0.0151, 0.9016], ["N", 0.9707, 0.9184, 0.9848]]}, "run_times": ["r²SCAN and HSE06 on the channel's crystal in our DFT code (4 atoms): 11 s on 16 vCPUs (Intel Xeon).", "melt, quench and vibrations of the glass with PET-MAD, 6 runs (99 atoms): 997 to 1,136 s each on 4 vCPUs (Intel Xeon).", "r²SCAN relaxation of the glass in our DFT code, 6 runs (99 atoms): 90 to 743 s each on 16 vCPUs (AMD EPYC).", "levels of the glass in our DFT code, once with HSE06 and twice with dielectric-dependent PBE0, 6 runs (99 atoms): 201 to 365 s each on 16 vCPUs (AMD EPYC).", "melt and quench of the insulator on the channel with PET-MAD, 10 runs (282 atoms): 809 to 3,004 s each on 16 vCPUs (AMD EPYC, Intel Xeon).", "r²SCAN relaxation of the stack in our DFT code, 10 runs (372 atoms): 436 to 1,652 s each on 16 vCPUs (AMD EPYC, Intel Xeon)."]}